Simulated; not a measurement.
{"formula": "V2O3", "space_group": "R-3c", "property": "the elastic constants, and the bulk, shear and Young's moduli, in HSE06+D3", "method": {"name": "small strains in HSE06, starting from the crystal as relaxed in HSE06+D3", "program": "dft", "run_in": "HSE06+D3", "as_run": ["The DFT code strained the relaxed crystal in HSE06+D3. Its stresses aren't corrected for its coarse k-mesh, since we make no such correction for a magnetic insulator."], "in_general": "The crystal is relaxed in HSE06, with D3 dispersion if its ground state is in HSE06+D3 or has layers, chains or molecules, and strained slightly along each independent direction, in its magnetic order. Each cell's atoms are relaxed on a coarse k-mesh, and r²SCAN's change of stress on a fine one corrects for that, except in magnetic, correlated or nearly gapless insulators. The moduli are Hill's means at 0 K. The DFT code relaxes the crystal and each strained cell's atoms, and gives the stresses. Our own scripts combine them and fit the constants."}, "notes": ["The DFT code strained the relaxed crystal in HSE06+D3. Its stresses aren't corrected for its coarse k-mesh, since we make no such correction for a magnetic insulator."], "structure": {"cell": {"a": 4.972, "c": 13.762}, "sites": [["V", "12c", 0, 0, 0.1502], ["O", "18e", 0.3061, 0, 0.25]], "relaxed_in": "HSE06+D3", "starting_structure": "a measured one from the Crystallography Open Database"}, "values": {"bulk_modulus_in_HSE06+D3_in_GPa": 238, "shear_modulus_in_HSE06+D3_in_GPa": 99, "Young's_modulus_in_HSE06+D3_in_GPa": 261}, "notes_on_the_results": {"notes": ["Elastic constants in GPa (atoms relaxed under strains of about 1%, x along a and y in the plane of a and b, averaged over magnetic domains): C₁₁ = 366, C₁₂ = 164, C₁₃ = 180, C₃₃ = 366, C₄₄ = 103, C₁₄ = −9.5.", "A polycrystal, by Hill's mean: bulk modulus 238 GPa, shear modulus 99.1 GPa, Young's modulus 261 GPa, Poisson's ratio 0.32."]}, "run_times": {"this_calculation": ["HSE06+D3 relaxation in a fixed cell for the elastic constants, 9 runs (20 atoms, 75 k-points, spin-polarised): from 9.5 min (3 steps) to 66 min (8 steps) on 16 vCPUs, summing to 4.8 h."]}}